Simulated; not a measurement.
{"formula": "Sc2Mg3Co2", "space_group": "Cmmm", "property": "magnetocrystalline anisotropy and orbital moments", "method": {"name": "r²SCAN with spin–orbit coupling, in the projected form, by second variation, summed by tetrahedra", "program": "dft", "known_error": "On 20 ferromagnetic metals in our tests, given their measured structures and orders, it had the measured easy direction for 16 and the anisotropy constant within a factor of two for 10, but another order can reverse its sign. r²SCAN has no unique form for spins that can tilt. On 60 random magnets with small cells, in the DFT code but with smearing, older PAW data and coarser k-meshes, the spin–orbit part in its multicollinear form, which we trust less, differed from the projected form's by a median of 21%, and had the other sign for 6. In the projected form, second variation came within 10% of self-consistent runs for 56 of the 58 of those that had both."}, "notes": ["The anisotropy is for 0 K, and includes the dipolar energy. We haven't tested the orbital moments against measurements.", "The remaining notes are on the crystal's structure and ground state.", "r²SCAN puts the magnetic metals Cr, Fe and Co too low in energy beside many of their compounds, so one that has been made can seem unstable, most of all where that element is among its competing phases.", "r²SCAN can give a metal moments that are too large, or that the real one lacks, and can choose the wrong order."], "caution": "The crystal's structure or ground state is in some doubt; see the notes after the results.", "structure": {"cell": {"a": 3.662, "b": 21.476, "c": 3.447}, "sites": [["Sc", "4i", 0, 0.179, 0], ["Mg", "2a", 0, 0, 0], ["Mg", "4j", 0, 0.415, 0.5], ["Co", "4j", 0, 0.2841, 0.5]], "relaxed_in": "r²SCAN", "starting_structure": "a guess, made by putting other elements into a structure that a learned potential had relaxed, and scaling its cell"}, "values": {"anisotropy_constant_MJ_per_m3": 0.11, "anisotropy_energy_meV_per_magnetic_atom": 0.047, "easy_axis": "b", "hard_axis": "a", "direction_is_clear_of_the_k_point_error": true, "orbital_moments_μB": {"spins along b": {"Sc": -0.006, "Co": 0.06}, "spins along c": {"Sc": -0.005, "Co": 0.052}}}, "ground_state": {"method": "r²SCAN", "program": "dft", "energy_above_hull_meV_per_atom": 52, "magnetic_order": "antiferromagnetic", "kind_of_order_is_decided_in_this_method": false}, "notes_on_the_results": {"notes": ["In the calculated order, spins are parallel out to 8.94 Å, and opposed in 1/3 of the Co–Co pairs at 9.27 Å and in 1/3 at 9.89 Å. The real crystal's pattern can be another.", "Spin–orbit coupling is added to the collinear state by second variation. In r²SCAN the spin moments within atomic spheres are Sc ±0.20, Co ±1.31 μB.", "The easiest direction is b. Spins along c cost 0.047 meV per magnetic atom more, and along a, the hardest, 0.278. The barrier between the first two is K = 0.110 MJ/m³, to within about 0.003 from the k-points and how they are summed.", "In meV per magnetic atom, the energy along c less that along b is made of +0.048 from spin–orbit coupling in second variation with smearing, +0.001 from removing the smearing and −0.003 from the dipolar fields between the atoms (without a sample's shape). Half the change in each element's spin–orbit energy is Sc −0.002, Mg +0.000, Co +0.050. That splits what two elements cause together equally between them, and would add up to the first part if second order were exact.", "Orbital moments are means over a site's atoms, projected on orthogonalised (Löwdin) atomic orbitals, in second variation, and positive where parallel to the atom's spin.", "The dipolar part is summed over the spin density of the run without spin–orbit coupling. It leaves out each atom's field on itself, taking an atom to be all the points that lie nearest to it. With touching spheres as the atoms, it would be −0.002 meV per magnetic atom, in place of −0.003.", "In its projected form, r²SCAN sees the spin density only along the direction that is being tested, so a tilt of the spins away from that direction has no exchange field.", "The finest k-mesh has 1,296 points. The directions' energies are summed on it by tetrahedra, which have no smearing but converge more slowly with the k-mesh. The density, the spin and orbital moments and the elements' shares have a Gaussian smearing of 0.1 eV. The PAW data and the cutoff, of 561 eV, are the defaults of the DFT code.", "The remaining notes are on the crystal's structure and ground state.", "The magnetic order is undecided, since the lowest states are too close to rank with confidence."]}, "run_times": {"this_property": ["r²SCAN single point (14 atoms, 162 k-points, spin-polarised): 23 s on 8 vCPUs (Intel Xeon).", "NumPy and SciPy, dipolar sum over the spin density: 5 s on 8 vCPUs (Intel Xeon).", "r²SCAN single point with force-theorem magnetic anisotropy, continued from the converged state, 2 runs (14 atoms, 162 k-points, spin-polarised): 2.2 min and 6.2 min (1,296-point k-mesh for the non-self-consistent bands) on 8 vCPUs (Intel Xeon).", "Together these used 71 vCPU-minutes."]}}